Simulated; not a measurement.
{"formula": "ZrPN3", "space_group": "C2/c", "property": "band gap under pressure", "method": {"name": "r²SCAN, from cells of slightly less and more volume with the shape and atoms relaxed, at 0 K", "program": "dft", "known_error": "In our tests of r²SCAN on nine mostly stiff crystals without moments, the gap's dE/d ln V was on average 1.0 eV from the measured one and its dE/dP 7 meV per GPa, though a soft crystal's error per GPa can be many times that."}, "notes": ["The remaining notes are on the crystal's structure and ground state.", "The gap in r²SCAN is typically 20 to 30% too narrow, by our tests."], "caution": "Some of these results are doubtful; see the notes after them.", "structure": {"cell": {"a": 9.821, "b": 8.862, "c": 5.261, "beta": 105.36}, "sites": [["Zr", "4e", 0, 0.1034, 0.25], ["Zr", "4e", 0, 0.6739, 0.25], ["P", "8f", 0.2097, 0.4079, 0.2533], ["N", "8f", 0.1211, 0.1043, 0.6561], ["N", "8f", 0.1285, 0.2578, 0.1343], ["N", "8f", 0.1435, 0.4698, 0.5002]], "relaxed_in": "r²SCAN", "starting_structure": "a calculated one from the Alexandria database"}, "values": {"gap_slope_with_pressure_meV_per_GPa": -6.4, "gap_slope_with_log_volume_eV": 1.24, "least_direct_gap_slope_with_log_volume_eV": null, "hydrostatic_bulk_modulus_GPa": 195}, "ground_state": {"method": "r²SCAN", "program": "dft", "energy_above_hull_meV_per_atom": 0, "band_gap_eV": 2.39, "magnetic_order": "none"}, "notes_on_the_results": {"notes": ["With 2% less and more volume (steps of 0.02 in ln V), and the shape and atoms relaxed, the pressure changes by +4.17 and −3.64 GPa, which is a bulk modulus of 195 GPa. Each 1% of volume changes a by 0.34%, b by 0.38% and c by 0.36%, and the angles too.", "The r²SCAN gap changes by −25 meV when squeezed and by +24 meV when stretched, so dE/d ln V is 1.24 eV and dE/dP is −6.4 meV per GPa.", "The least direct gap changes by −6 meV when squeezed and by −5 meV when stretched. Those make no single slope. The squeezed side alone gives a dE/d ln V of 0.30 eV and the stretched side −0.25, and neither counts as a result."]}, "run_times": {"this_property": ["r²SCAN relaxation in a fixed cell, 9 runs (20 atoms, 180 k-points): from 11 s (2 steps) to 27 s (6 steps) on 16 vCPUs (AMD EPYC), summing to 2.9 min.", "r²SCAN single point with band energies, 3 runs (20 atoms, bands at 61 k-points): from 7 s (48 k-points) to 8 s (45 k-points) on 16 vCPUs (AMD EPYC), summing to 23 s.", "Together these used 52 vCPU-minutes."]}}